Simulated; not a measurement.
{"formula": "SrCoRuAs2", "space_group": "I-4m2", "property": "relaxed structure and formation energy", "method": {"name": "r²SCAN", "program": "dft", "known_error": "On compounds other than oxides and halides in our tests, it missed measured formation enthalpies by 0.06 eV per atom and volumes by 1.6% on average. Its competing phases and elements may have used any of our builds. Put on one zero, their energies agreed within 0.13 meV per atom in nine of ten, but about one magnetic run in fifty ended in another state."}, "notes": ["A learned potential took the relaxation's first steps, and DFT finished it. No distortion of lower symmetry was looked for, except any that an order of spins or orbitals brings, so the crystal may be unstable against one.", "The hull is built from a list of measured and predicted phases of these elements, in the same method. Most of those were relaxed by a learned potential and then loosely by DFT, which in a few left the potential's cell as it was.", "In our tests the cohesive energies of 22 transition metals missed by 0.4 eV per atom on average, and a compound carries its elements' errors in proportion.", "The states at the Fermi level are averaged over about 0.1 eV.", "Our list of phases has no other structure of this formula, so none was compared.", "r²SCAN puts the magnetic metals Cr, Fe and Co too low in energy beside many of their compounds, so one that has been made can seem unstable, most of all where that element is among its competing phases. In our tests, the formation energies of CoSb, Co₂P, Zr₂Co, HfCo₂, FeGe, FeSi and Cr₃Si lay about 0.1 to 0.2 eV per atom above measured ones, but those of Pt's alloys with Cr or Fe (CrPt₃, FePt, FePt₃ and Fe₃Pt) lay about as far below."], "structure": {"cell": {"a": 3.969, "c": 12.112}, "sites": [["Sr", "2a", 0, 0, 0], ["Co", "2c", 0, 0.5, 0.25], ["Ru", "2d", 0, 0.5, 0.75], ["As", "4e", 0, 0, 0.3568]], "relaxed_in": "r²SCAN", "before_relaxation": {"source": "a calculated one, made by putting other elements into a structure from the Materials Project or the Crystallography Open Database and relaxing it with the learned potential PET-OMat", "space_group": "I-4m2", "cell": {"a": 4.006, "c": 12.099}, "sites": [["Sr", "2a", 0, 0, 0], ["Co", "2c", 0, 0.5, 0.25], ["Ru", "2d", 0, 0.5, 0.75], ["As", "4e", 0, 0, 0.3581]]}}, "values": {"formation_energy_eV_per_atom": -0.67, "energy_above_hull_meV_per_atom": 21, "cohesive_energy_eV_per_atom": 4.38, "band_gap_eV": 0.0, "states_at_fermi_level_per_eV_per_atom": 0.4, "unenhanced_sommerfeld_coefficient_mJ_per_K2_per_mol_of_atoms": 0.93, "density_g_per_cm3": 6.92, "volume_Å3_per_atom": 19.08, "magnetic_order": "none", "dimensions_of_bonding": 3, "is_polar": false, "nearest_neighbours_Å": {"Co–As": 2.37, "Ru–As": 2.37, "Sr–As": 3.3}, "neighbours": {"Sr": "8 As at 3.30 Å [SrAs₈ cube]", "Co": "4 As at 2.37 Å and 4 Ru at 2.81 Å [CoAs₄ tetrahedron, angles 107 to 114°]", "Ru": "4 As at 2.37 Å and 4 Co at 2.81 Å [RuAs₄ tetrahedron, angles 107 to 114°]", "As": "2 Co at 2.37 Å, 2 Ru at 2.37 Å and 4 Sr at 3.30 Å"}, "shortest_distances_of_other_pairs_Å": {"Sr–Co": 3.62, "Sr–Ru": 3.62, "Sr–Sr": 3.97, "Co–Co": 3.97, "Ru–Ru": 3.97}, "lowest_mixture_of_other_formulas": [{"formula": "SrRu2As2", "space_group": "I4/mmm", "share_of_atoms": 0.333, "formation_energy_eV_per_atom": -0.769, "structure_is_from": "the Materials Project"}, {"formula": "SrAs", "space_group": "P-62m", "share_of_atoms": 0.267, "formation_energy_eV_per_atom": -1.291, "structure_is_from": "the Materials Project"}, {"formula": "RuAs2", "space_group": "Pnnm", "share_of_atoms": 0.2, "formation_energy_eV_per_atom": -0.451, "structure_is_from": "the Materials Project"}, {"formula": "Co", "share_of_atoms": 0.2}], "energy_above_that_mixture_meV_per_atom": 21}, "notes_on_the_results": {"notes": ["Through its 8 As, Sr shares faces with 4 Sr, edges with 4 Sr, 4 Co and 4 Ru, and corners with 8 Co and 8 Ru. Through its 4 As, Co shares edges with 4 Sr and 4 Ru, and corners with 8 Sr and 4 Co (Co–As–Co 114°). Through its 4 As, Ru shares edges with 4 Sr and 4 Co, and corners with 8 Sr and 4 Ru (Ru–As–Ru 114°).", "The formation energy is relative to fcc Sr (ferromagnetic in r²SCAN, unlike the real metal; the moments lower that metal by about 8 meV per Sr atom), ferromagnetic fcc Co (lower in r²SCAN than its usual form), hcp Ru and black As (not its usual form).", "No lower state came from starting with parallel or opposed spins."]}, "run_times": {"relaxation_and_ground_state": ["r²SCAN single point, 10 runs: from 8 s (5 atoms, 100 k-points, spin-polarised) to 45 s (10 atoms, 200 k-points, spin-polarised, light settings) on 4 vCPUs (AMD EPYC), summing to 2.7 min.", "r²SCAN single point (10 atoms, 288 k-points, spin-polarised, light settings): 33 s on 16 vCPUs (AMD EPYC).", "r²SCAN relaxation (5 atoms, 400 k-points, 5 steps): 17 s on 4 vCPUs (AMD EPYC).", "r²SCAN single point with band energies (5 atoms, 512 k-points, bands at 210 k-points): 24 s on 4 vCPUs (AMD EPYC).", "Together these used 22 vCPU-minutes."]}}